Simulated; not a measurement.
{"formula": "VFe2Ni9", "space_group": "P4/mmm", "property": "magnetic moments under pressure", "method": {"name": "r²SCAN, from cells of slightly less and more volume with the shape and atoms relaxed, at 0 K", "program": "dft", "known_error": "In our tests of r²SCAN on three strongly magnetic metals, the net moment's fall with pressure was within 12% of the measured one in two of them, but three times too small in YFe₂, and in 29 crystals whose d ln m/d ln V was 1 or more, another meta-GGA found no magnetic order in half, and typically differed by a factor of two in the rest."}, "notes": ["The remaining notes are on the crystal's structure and ground state.", "r²SCAN puts the magnetic metals Cr, Fe and Co too low in energy beside many of their compounds, so one that has been made can seem unstable, most of all where that element is among its competing phases.", "r²SCAN can give a metal moments that are too large, or that the real one lacks, and can choose the wrong order."], "caution": "The crystal's structure or ground state is in some doubt; see the notes after the results.", "structure": {"cell": {"a": 3.514, "c": 10.557}, "sites": [["V", "1a", 0, 0, 0], ["Fe", "2g", 0, 0, 0.3351], ["Ni", "1c", 0.5, 0.5, 0], ["Ni", "2e", 0, 0.5, 0.5], ["Ni", "2h", 0.5, 0.5, 0.333], ["Ni", "4i", 0, 0.5, 0.1656]], "relaxed_in": "r²SCAN", "starting_structure": "a calculated one from the Alexandria database"}, "values": {"log_moment_slope_with_log_volume": 0.52, "hydrostatic_bulk_modulus_GPa": 221}, "ground_state": {"method": "r²SCAN", "program": "dft", "energy_above_hull_meV_per_atom": 19, "magnetic_order": "antiferromagnetic", "kind_of_order_is_decided_in_this_method": false}, "notes_on_the_results": {"notes": ["With 2% less and more volume (steps of 0.02 in ln V), and the shape and atoms relaxed, in the same magnetic order, the pressure changes by +4.62 and −4.21 GPa, which is a bulk modulus of 221 GPa. Each 1% of volume changes a by 0.34% and c by 0.32%.", "The integral of the spin density's size, which is 1.06 μB per atom, changes by −1.05% when squeezed and by +1.05% when stretched, so d ln m/d ln V is 0.52.", "The remaining notes are on the crystal's structure and ground state.", "The magnetic order is undecided, since the lowest states are too close to rank with confidence."]}, "run_times": {"this_property": ["r²SCAN relaxation in a fixed cell, 5 runs (24 atoms, 392 k-points, spin-polarised): from 67 s (1 step) to 2.1 min (3 steps) on 16 vCPUs (Intel Xeon), summing to 8.6 min."]}}